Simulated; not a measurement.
{"formula": "RbKPu2Cl8", "space_group": "P2/m", "property": "band gap", "method": {"name": "HSE06, without phonons or spin–orbit coupling", "program": "dft", "known_error": "We have no test on such magnets, and in our tests on four magnetic dioxides of actinides HSE06 missed the measured gap by 0.3 eV on average."}, "notes": ["Spin–orbit coupling, which is left out, splits a partly filled f shell, and may change this gap markedly.", "Coordinates of k are in the reciprocal axes of the conventional cell.", "The remaining notes are on the crystal's structure and ground state.", "A partly filled 5f shell has several states in r²SCAN, and a calculation can end in one that is up to 0.1 eV per atom above the lowest, with another gap and another ranking of the magnetic orders.", "r²SCAN puts the filled 5f levels of plutonium too high and the empty ones too low, so the real gap may be much wider than r²SCAN's, as it was by 1.5 to 2 eV in our tests of three dioxides.", "r²SCAN+rVV10 can choose the wrong magnetic order, or give one to a crystal that really has none."], "caution": "The crystal's structure or ground state is in some doubt; see the notes after the results.", "structure": {"cell": {"a": 6.111, "b": 8.634, "c": 7.506, "beta": 89.92}, "sites": [["Rb", "1a", 0, 0, 0], ["K", "1b", 0, 0.5, 0], ["Pu", "2l", 0.5, 0.2521, 0.5], ["Cl", "2m", 0.2595, 0, 0.6216], ["Cl", "2n", 0.2574, 0.5, 0.6296], ["Cl", "4o", 0.2743, 0.2586, 0.1983]], "relaxed_in": "r²SCAN+rVV10", "starting_structure": "a calculated one from the Alexandria database"}, "values": {"band_gap_eV": 3.66, "gap_type": "direct", "valence_top_at": "zone-boundary point k = (0.5, 0, 0)", "conduction_bottom_at": "zone-boundary point k = (0.5, 0, 0)", "least_direct_gap_eV": 3.66, "band_gap_with_spin_orbit_eV": null}, "ground_state": {"method": "r²SCAN+rVV10", "program": "dft", "energy_above_hull_meV_per_atom": 102, "band_gap_eV": 1.1, "band_gap_with_spin_orbit_eV": 0.91, "magnetic_order": "antiferromagnetic"}, "notes_on_the_results": {"notes": ["The valence bands are as high at the zone-boundary point k = (0.5, 0, 0.5), to within 0.01 eV.", "HSE06 with spin–orbit coupling isn't set up here for magnets. The change that the coupling makes in r²SCAN+rVV10 would leave a gap of 3.46 eV, but what it does to this partly filled shell there needn't hold in HSE06.", "The remaining notes are on the crystal's structure and ground state.", "The ground state's moments on plutonium are the spins alone, without the orbital moments that spin–orbit coupling brings. The real moments on plutonium, and their order, may be quite different, or they may vanish."]}, "run_times": {"this_property": ["HSE06 single point with band energies, 2 runs (12 atoms, 24 k-points, bands at 6 k-points, spin-polarised): 7.9 to 8.6 min each on 16 vCPUs (Intel Xeon).", "PBEsol+U single point, 2 runs (12 atoms, 8 k-points, spin-polarised): 23 to 39 s each on 4 vCPUs (Intel Xeon).", "PBEsol+U search for the lowest filling of the orbitals (12 atoms, 8 k-points, spin-polarised, light settings): 67 s on 4 vCPUs (Intel Xeon).", "Together these used 4.5 vCPU-hours."]}}